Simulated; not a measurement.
{"formula": "Y2Hf2O5Se2", "space_group": "I4/mmm", "property": "point defect", "of": {"defect": "Nb on Hf's site"}, "method": {"name": "HSE06 supercell at one k-point, with the atoms held where r²SCAN left them after a search in PBEsol, and corrected for its size", "program": "VASP 6.6.1, with our DFT code for the band gap and the permittivities, and pydefect 0.10.1 for the correction"}, "notes": ["Charges from +1 to −3 were calculated, in a supercell of 99 atoms whose images lie 11.8 Å apart. There, at one mean-value k-point, away from Γ, VASP relaxed 21 defect structures with PBEsol, and then, with r²SCAN, the best at each charge that the defect held. A relaxation stops, often at its first step in the second functional, once it is predicted to gain under 4 meV more in the first or 8 meV in the second, and that gain is counted. One that runs out of steps may have up to 50 meV left. The size correction (after Kumagai and Oba) uses a static permittivity of 13.2 to 16.7 by axis.", "Where Nb has a partly filled d or f shell, its levels are less sure, since its structures and spins come from semilocal functionals, and a hybrid too can misplace such a shell.", "Each charge's spin was chosen at a k-point that splits degenerate levels, and in PBEsol unless another came close there, so a higher one may be the true one. Only the nearest neighbours are listed, so longer bonds may be left out.", "The remaining notes are on the crystal's structure and ground state.", "The gap in r²SCAN is typically 20 to 30% too narrow, by our tests.", "With spin–orbit coupling a gap in r²SCAN is usually too narrow, so it needn't be nearer the real one than the gap without."], "caution": "Some of these results are doubtful; see the notes after them.", "structure": {"cell": {"a": 3.944, "c": 24.362}, "sites": [["Y", "4e", 0, 0, 0.3343], ["Hf", "4e", 0, 0, 0.0796], ["O", "2a", 0, 0, 0], ["O", "8g", 0, 0.5, 0.1031], ["Se", "4e", 0, 0, 0.2065]], "relaxed_in": "r²SCAN", "starting_structure": "a calculated one, made by putting other elements into a structure from the Materials Project or the Crystallography Open Database and relaxing it with the learned potential PET-OMat"}, "values": {"host_band_gap_eV": 3.1, "stable_charges": [1, 0, -1], "transition_levels": [{"charges": "+1/0", "above_valence_band_eV": 1.31, "below_conduction_band_eV": 1.79}, {"charges": "0/-1", "above_valence_band_eV": 2.49, "below_conduction_band_eV": 0.61}]}, "ground_state": {"method": "r²SCAN", "program": "our DFT code", "energy_above_hull_meV_per_atom": 35, "magnetic_order": "none"}, "notes_on_the_results": {"notes": ["VASP then ran HSE06 on four of the defect's structures and on the perfect cell, with the atoms held. Those are the states that were stable in r²SCAN or might become so, with any other spin that lay lowest in PBEsol but that neither of the two could hold, and the hybrid hasn't tested any other charge. The valence-band top is the perfect cell's highest level, moved by r²SCAN's step from its k-point to the true top, and the gap of 3.1 eV is HSE06's by our DFT code. These values leave out spin–orbit coupling, which narrows the ground state's gap by 0.14 eV.", "As the Fermi level rises through the gap, the defect's charge goes from +1 to 0, then −1. (+1/0) lies 1.31 eV above the valence-band top and 1.79 eV below the conduction-band bottom. (0/−1) lies 2.49 eV above the valence-band top and 0.61 eV below the conduction-band bottom.", "Counting from the valence-band top, the study from r²SCAN's energies, in the same gap, has (+1/0) at 1.43 eV; (0/−1) at 2.47 eV.", "At a charge of +1, it has 5 O at 1.87 to 1.99 Å, where Hf had 5 O at 1.94 to 2.05 Å. At a charge of 0, with one unpaired electron and 88% of the atoms' spin on one Nb, it has 5 O at 1.88 to 2.08 Å, where Hf had 5 O at 1.94 to 2.05 Å. At a charge of −1, with two unpaired electrons and 87% of the atoms' spin on one Nb, it has 5 O at 2.01 to 2.16 Å, where Hf had 5 O at 1.94 to 2.05 Å.", "In HSE06 some of the charge is in a band at a charge of −3, so that state is left out.", "HSE06 often makes so wide a gap too narrow, by a few tenths of an eV or, in the widest, by over 2 eV, so levels may lie further from one edge or both than is given, and one just inside the true gap may be missed."], "on_the_method": {"known_error": "Twenty donors' levels were 0.13 eV from measured ones on average, but the eight deeper than 0.1 eV were 0.3 off and the worst 1.2."}}, "run_times": {"this_property": ["Our DFT code, HSE06 single point (11 atoms, 49 k-points): 27 s on 16 vCPUs (AMD EPYC).", "Our DFT code, r²SCAN single point with band energies (11 atoms, 144 k-points, bands at 4 k-points): 10 s on 4 vCPUs (AMD EPYC).", "Our DFT code, r²SCAN DFPT Γ-point phonons, permittivity and Born charges with their ground state (11 atoms, 100 k-points, further k-points of its own for the field's response): 35 s on 16 vCPUs (AMD EPYC).", "pydefect, finite-size charge corrections, 27 runs: 2 to 4 s each on 4 vCPUs (AMD EPYC), summing to 69 s.", "Its runs, timed or not, include those on the perfect crystal, and the semilocal search for the defect's structures."]}}